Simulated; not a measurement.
{"formula": "BaSr6", "space_group": "P-1", "property": "electric field gradients and quadrupole couplings", "method": {"name": "r²SCAN", "program": "dft", "known_error": "In our tests on 74 crystals, none a known magnet or with a U, 83 quadrupole couplings lay typically 10% from the measured ones, but small ones can be far off, and in four salts with nearly degenerate d orbitals Fe's Mössbauer splittings were mostly 1.6 to 3 times too large."}, "notes": ["The gradients are for atoms at rest. Vzz is the tensor's principal value of largest size. A coupling is the size of eQVzz/h, for the isotope's tabulated quadrupole moment Q (Stone, IAEA, INDC(NDS)-0833, 2021). A site's number counts its element's sites in the structure's order."], "caution": "Some of these results are doubtful; see the notes after them.", "structure": {"cell": {"a": 4.232, "b": 10.355, "c": 10.771, "alpha": 115.09, "beta": 101.32, "gamma": 97.85}, "sites": [["Ba", "1a", 0, 0, 0], ["Sr", "2i", 0.1467, 0.5652, 0.8551], ["Sr", "2i", 0.303, 0.142, 0.7081], ["Sr", "2i", 0.423, 0.7107, 0.5717]], "relaxed_in": "r²SCAN", "starting_structure": "a calculated one from the Alexandria database"}, "values": {"sites": {"Ba": {"Vzz_1e21_V_per_m2": 2.69, "asymmetry": 0.47, "isotope": "137Ba", "quadrupole_coupling_size_MHz": 15.4, "highest_NQR_line_MHz": 7.95}, "Sr1": {"Vzz_1e21_V_per_m2": -0.94, "asymmetry": 0.93, "isotope": "87Sr", "quadrupole_coupling_size_MHz": 6.96, "highest_NQR_line_MHz": 1.07}, "Sr2": {"Vzz_1e21_V_per_m2": -0.9, "asymmetry": 0.62, "isotope": "87Sr", "quadrupole_coupling_size_MHz": 6.66, "highest_NQR_line_MHz": 1.08}, "Sr3": {"Vzz_1e21_V_per_m2": -0.87, "asymmetry": 0.61, "isotope": "87Sr", "quadrupole_coupling_size_MHz": 6.41, "highest_NQR_line_MHz": 1.03}}}, "ground_state": {"method": "r²SCAN", "program": "dft", "energy_above_hull_meV_per_atom": 1, "magnetic_order": "antiferromagnetic"}, "notes_on_the_results": {"notes": ["The run for the nuclei lost most of the crystal's weak moments, so its values aren't those of the magnetic state.", "At Sr1, Sr2 and Sr3, a coarser mesh of k-points may change the gradient by up to a quarter, or by 0.04 × 10²¹ V/m² where it is small.", "Where the asymmetry is near 1, Vzz's sign and axis say little.", "The remaining notes are on the crystal's structure and ground state.", "The crystal's relaxation began in space group R-3 with 7 atoms in the primitive cell, and didn't keep that symmetry.", "DFT often gives a metal weak moments that the real one lacks, so this one's may not be real."]}, "run_times": {"this_property": ["r²SCAN single point with electric field gradients, 2 runs (14 atoms, spin-polarised): 25 min (128 k-points) and 3.1 h (260 k-points) on 32 vCPUs."]}}